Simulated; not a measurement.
{"material": "amorphous Si₈₆Mg₁₄ oxide", "nominal_atomic_percent": {"Mg": 4.9, "O": 65.03, "Si": 30.07}, "how_its_cells_were_made": "The learned potential PET-MAD-S 1.6 cooled 6 melts of about 100 atoms (starting temperature 4300 to 4500 K) at 94 to 98 K/ps, with its pressure corrected to DFT's, to 45% of their starting temperature, and then to 300 K in a few ps. VASP, in r²SCAN+rVV10 without spin, then relaxed each glass's atoms and volume at 0 K. Springs kept the hot anions from pairing. So fast a quench leaves more disorder than a real glass has, and the composition may really crystallise or unmix.", "cell": "Number 6 of 6. One cell's values scatter about the glass's.", "atoms_in_the_cell": {"Mg": 5, "O": 65, "Si": 30}, "structure": {"method": "A learned potential's quench, last relaxed in r²SCAN+rVV10 by our DFT code.", "cubic_cell_side_angstrom": 11.219, "positions_angstrom": {"Mg": [[7.46, 7.77, 7.27], [7.89, 4.23, 0.77], [0.18, 5.82, 5.29], [6.87, 1.64, 1.32], [6.76, 2.39, 9.36]], "O": [[7.13, 0.89, 7.72], [3.84, 0.19, 10.68], [11.05, 3.42, 7.39], [4.54, 0.94, 3.96], [10.26, 7.66, 0.9], [7.47, 1.12, 10.74], [4.11, 8.27, 4.61], [6.53, 7.22, 4.31], [3.2, 1.04, 1.78], [3.46, 6.67, 0.29], [4.9, 2.56, 9.11], [9.88, 11.1, 10.62], [0.68, 4.53, 9.47], [8.44, 2.73, 1.94], [2.28, 2.8, 8.38], [7.25, 6.33, 8.48], [1.48, 5.25, 1.5], [3.97, 4.91, 2.1], [9.9, 4.68, 5.39], [10.53, 8.89, 3.18], [9.99, 0.98, 3.11], [1.87, 5.07, 4.95], [7.67, 4.05, 9.98], [0.14, 6.4, 7.42], [8.41, 0.61, 5.28], [3.47, 4.69, 9.81], [5.6, 3.32, 3.48], [1.66, 7.04, 9.41], [3.54, 5.3, 7.03], [8.52, 7.21, 2.75], [6.57, 5.55, 2.26], [6.01, 3.37, 1.01], [5.73, 11.09, 1.81], [2.78, 2.52, 10.88], [2.88, 7.88, 7.22], [6.83, 9.54, 6.84], [5.23, 10.51, 8.68], [5.22, 9.3, 11.02], [4.41, 6.98, 9.03], [10.9, 3.55, 2.75], [1.25, 0.34, 0.02], [1.73, 9.34, 4.13], [3.71, 9.84, 2.62], [0.03, 7.98, 5.52], [4.46, 5.64, 4.66], [7.74, 10.0, 0.63], [10.11, 5.08, 0.85], [0.01, 1.88, 9.47], [3.78, 3.19, 5.35], [10.79, 10.62, 5.09], [2.94, 9.36, 9.44], [5.78, 5.69, 10.7], [10.59, 2.04, 5.37], [6.23, 8.3, 1.96], [8.12, 6.28, 11.1], [9.3, 8.2, 7.28], [10.33, 6.56, 9.75], [10.91, 6.24, 3.08], [6.18, 2.05, 5.64], [2.68, 7.32, 2.63], [0.63, 8.96, 7.96], [10.64, 2.0, 0.76], [7.8, 10.15, 9.25], [8.5, 2.82, 6.73], [5.36, 7.15, 6.6]], "Si": [[7.18, 5.59, 9.84], [3.31, 4.75, 5.48], [9.72, 6.44, 11.2], [3.03, 8.65, 3.48], [2.71, 1.03, 0.22], [9.94, 0.74, 4.72], [8.26, 10.93, 10.58], [4.04, 6.77, 7.49], [2.05, 8.37, 8.54], [9.99, 3.33, 6.18], [6.94, 7.07, 2.76], [4.98, 2.38, 4.63], [6.74, 10.51, 8.05], [6.21, 9.63, 1.03], [4.26, 5.98, 10.29], [9.97, 2.31, 2.18], [0.45, 6.04, 9.0], [5.1, 7.07, 5.0], [2.9, 6.04, 1.66], [7.57, 1.58, 6.29], [0.01, 4.96, 2.07], [4.3, 10.09, 9.91], [10.81, 7.98, 7.14], [3.48, 3.1, 9.49], [0.72, 3.1, 8.67], [4.25, 0.14, 2.59], [10.06, 7.54, 2.5], [0.17, 9.25, 4.5], [5.46, 4.29, 2.19], [11.05, 1.0, 10.8]]}}, "density": {"method": "The volume that VASP's r²SCAN+rVV10 gave after the learned potential's quench.", "known_error": "It was 4% from the measured density (root mean square) in 45 oxide glasses and dense films.", "g_per_cm3": 2.36}, "thermal_conductivity": {"method": "Calculated by the harmonic theory of Allen and Feldman, in r²SCAN+rVV10 without spin, by our plane-wave PAW DFT code. That relaxed the cell's atoms again at its volume, to 0.003 eV/Å, and found its force constants by perturbation theory, at 500 eV and Γ. They were interpolated to 4×4×4 wavevectors, with the long-ranged forces of the Born charges. A mode's diffusivity sums its couplings to the others by the heat flux, and we gave that sum's delta function a Gaussian's standard deviation of 1.5 meV, which is four spacings of the lower half of the modes. The modes have Bose–Einstein statistics, and the structure is frozen at every temperature. Anharmonicity, the long free paths of sound waves, any electrons' heat and a film's interfaces are left out.", "known_error": "It usually reads low, and it failed its check on films. For about 55 bulk oxide glasses at room temperature, it gave a median 0.8 of the measured value, and 0.65 to 1.1 for eight in ten. About a quarter of those were measured as diffusivities, which we multiplied by our own heat capacities. For 19 oxide and nitride films the median was 0.8 too, but that range was 0.5 to 1.6, and it predicted the changes between one laboratory's films no better than assuming none. In–Zn and In–Ga–Zn oxides read 0.45 to 0.75, and no oxide of Hf or Zr could be checked. Other temperatures are nearly unchecked, and the cold values can be much lower still, as Si₃N₄'s was at 100 K.", "at_300_k_w_per_m_k": 0.933, "along_x_y_and_z_at_300_k_w_per_m_k": [1.12, 0.833, 0.851], "by_temperature_w_per_m_k": {"100 K": 0.464, "150 K": 0.645, "200 K": 0.772, "250 K": 0.864, "300 K": 0.933, "400 K": 1.03, "500 K": 1.09, "600 K": 1.13}}, "dielectric_response": {"method": "Perturbation theory in r²SCAN+rVV10 by our DFT code, on a shifted 2×2×2 mesh, with the ions' part from the harmonic modes at Γ. One soft mode can dominate that part in a cell.", "known_error": "These weren't themselves checked against measurements. In 356 oxide cells both constants were a median 2% above those of a method in VASP, whose static constant erred by about 25% against measured oxides. That one was 1.6 to 1.8 times too high for five of nine films with much La or Zr, and only 0.4 to 0.6 of the four highest measured constants, those of Nb₂O₅, SrTa₂O₆, LaLuO₃ and a bismuth borate.", "electronic_dielectric_constant": 2.25, "static_dielectric_constant": 4.52, "mean_born_charges_e": {"Mg": 2.01, "O": -1.63, "Si": 3.19}}, "run_times": ["r²SCAN+rVV10 relaxation, perturbation theory with a field and Allen–Feldman sums in our DFT code (100 atoms): 437 s on 16 vCPUs (AMD EPYC)."]}